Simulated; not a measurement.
{"formula": "AgIn(HPO4)2", "space_group": "P2_1/c", "property": "electric field gradients and quadrupole couplings", "method": {"name": "r²SCAN", "program": "dft", "known_error": "In our tests on 74 crystals, 83 quadrupole couplings of various elements lay typically 10% from the measured ones, and within 25% four times in five, though small ones can be far off."}, "notes": ["The gradients are for atoms at rest. Vzz is the tensor's principal value of largest size. A coupling is the size of eQVzz/h, for the isotope's tabulated quadrupole moment Q (Stone, IAEA, INDC(NDS)-0833, 2021). A site's number counts its element's sites in the structure's order.", "Spin–orbit coupling is left out, which can move the gradients at and beside In. In our tests it moved some heavy elements' by next to nothing, and Bi's in Bi₂Se₃ by over half.", "Our tests had no ²H. Where water or a CH₃, NH₃ or NH₄ group turns, a measured coupling is an average, and can be far smaller.", "The remaining notes are on the crystal's structure and ground state.", "r²SCAN puts Cu's and Ag's filled d levels too high, so such a compound's gap is typically 0.8 to 1.5 eV too narrow, and can close."], "caution": "Some of these results are doubtful; see the notes after them.", "structure": {"cell": {"a": 6.645, "b": 14.553, "c": 6.669, "beta": 95.55}, "sites": [["Ag", "4e", 0.2, 0.0703, 0.4847], ["In", "4e", 0.2355, 0.6076, 0.3777], ["H", "4e", 0.0489, 0.2179, 0.8034], ["H", "4e", 0.4526, 0.2379, 0.59], ["P", "4e", 0.2444, 0.1181, 0.9946], ["P", "4e", 0.2772, 0.6539, 0.8793], ["O", "4e", 0.0907, 0.0997, 0.1466], ["O", "4e", 0.17, 0.7464, 0.8491], ["O", "4e", 0.2056, 0.5986, 0.0549], ["O", "4e", 0.1861, 0.2081, 0.8701], ["O", "4e", 0.2439, 0.5944, 0.6926], ["O", "4e", 0.2587, 0.0383, 0.8469], ["O", "4e", 0.4496, 0.1435, 0.105], ["O", "4e", 0.4895, 0.173, 0.5687]], "relaxed_in": "r²SCAN", "starting_structure": "a calculated one from the Materials Project"}, "values": {"sites": {"Ag": {"Vzz_1e21_V_per_m2": 9.24, "asymmetry": 0.83}, "In": {"Vzz_1e21_V_per_m2": -2.45, "asymmetry": 0.32, "Vzz_axis": "towards a neighbouring O", "isotope": "115In", "quadrupole_coupling_size_MHz": 45.7, "highest_NQR_line_MHz": 7.56}, "H1": {"Vzz_1e21_V_per_m2": 3.25, "asymmetry": 0.09, "isotope": "2H", "quadrupole_coupling_size_MHz": 0.225, "highest_NQR_line_MHz": 0.173}, "H2": {"Vzz_1e21_V_per_m2": 3.1, "asymmetry": 0.14, "isotope": "2H", "quadrupole_coupling_size_MHz": 0.215, "highest_NQR_line_MHz": 0.168}, "P1": {"Vzz_1e21_V_per_m2": 2.49, "asymmetry": 0.22}, "P2": {"Vzz_1e21_V_per_m2": 2.7, "asymmetry": 0.3}, "O1": {"Vzz_1e21_V_per_m2": 9.59, "asymmetry": 0.77, "isotope": "17O", "quadrupole_coupling_size_MHz": 5.94, "highest_NQR_line_MHz": 1.63}, "O2": {"Vzz_1e21_V_per_m2": 9.31, "asymmetry": 0.5, "isotope": "17O", "quadrupole_coupling_size_MHz": 5.76, "highest_NQR_line_MHz": 1.66}, "O3": {"Vzz_1e21_V_per_m2": 9.12, "asymmetry": 0.29, "isotope": "17O", "quadrupole_coupling_size_MHz": 5.64, "highest_NQR_line_MHz": 1.67}, "O4": {"Vzz_1e21_V_per_m2": 13.0, "asymmetry": 0.68, "isotope": "17O", "quadrupole_coupling_size_MHz": 8.07, "highest_NQR_line_MHz": 2.25}, "O5": {"Vzz_1e21_V_per_m2": 9.89, "asymmetry": 0.21, "isotope": "17O", "quadrupole_coupling_size_MHz": 6.12, "highest_NQR_line_MHz": 1.82}, "O6": {"Vzz_1e21_V_per_m2": 9.42, "asymmetry": 0.58, "isotope": "17O", "quadrupole_coupling_size_MHz": 5.83, "highest_NQR_line_MHz": 1.65}, "O7": {"Vzz_1e21_V_per_m2": 10.1, "asymmetry": 0.35, "isotope": "17O", "quadrupole_coupling_size_MHz": 6.27, "highest_NQR_line_MHz": 1.84}, "O8": {"Vzz_1e21_V_per_m2": -12.0, "asymmetry": 0.97, "isotope": "17O", "quadrupole_coupling_size_MHz": 7.4, "highest_NQR_line_MHz": 1.97}}}, "ground_state": {"method": "r²SCAN", "program": "dft", "energy_above_hull_meV_per_atom": 0, "magnetic_order": "none"}, "notes_on_the_results": {"notes": ["By Löwdin's projections, In's p orbital along the axis of Vzz holds 0.38 electrons, and the two across it 0.37 each on average. These counts move charge from anions to cations, so they compare only between sites with like neighbours, and to about 0.03 electron. In our tests an imbalance of under 0.2 electron followed the gradient poorly.", "Where the asymmetry is near 1, Vzz's sign and axis say little."]}, "run_times": {"this_property": ["r²SCAN single point with electric field gradients (56 atoms, 72 k-points): 37 s on 16 vCPUs (AMD EPYC).", "r²SCAN single point (56 atoms, 72 k-points): 52 s on 16 vCPUs (AMD EPYC).", "Together these used 24 vCPU-minutes."]}}